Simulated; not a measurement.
{"formula": "Ca2ErPaSb4", "space_group": "P2/m", "property": "band gap", "method": {"name": "HSE06, without phonons or spin–orbit coupling", "program": "our DFT code", "known_error": "We have no test on a narrow gap among heavy atoms with 4f electrons in the core, and in our tests on 56 compounds of Tl, Pb or Bi, HSE06 without spin–orbit coupling missed the measured gap by 0.5 eV on average, and was usually too wide."}, "notes": ["Spin–orbit coupling, which is left out, splits the 5f bands of protactinium, and may change this gap markedly.", "Real 4f levels can lie within the gap, and absorb light below it.", "The gap with spin–orbit coupling isn't calculated, since our PAW files with 4f electrons in the core are only scalar-relativistic.", "The remaining notes are on the crystal's structure and ground state.", "Few compounds of Pa have been made, so a missing competing phase is likelier than usual.", "Er is calculated as trivalent, with its 4f electrons held in the core, so their moment and levels are left out. Its PAW file is pslibrary's, regenerated with an added f projector that was set by agreement with VASP.", "Spin–orbit coupling, which is left out, splits the 5f bands of protactinium, and may change the band gap markedly."], "caution": "The crystal's structure or ground state is in some doubt; see the notes after the results.", "structure": {"cell": {"a": 7.593, "b": 4.438, "c": 7.69, "beta": 109.28}, "sites": [["Ca", "1a", 0, 0, 0], ["Ca", "1e", 0.5, 0.5, 0], ["Er", "1f", 0, 0.5, 0.5], ["Pa", "1g", 0.5, 0, 0.5], ["Sb", "2m", 0.2489, 0, 0.7347], ["Sb", "2n", 0.2573, 0.5, 0.265]], "relaxed_in": "r²SCAN+rVV10", "starting_structure": "a calculated one from the Alexandria database"}, "values": {"band_gap_eV": 0.38, "gap_type": "direct", "valence_top_at": "Γ", "conduction_bottom_at": "Γ", "least_direct_gap_eV": 0.38, "band_gap_with_spin_orbit_eV": null}, "ground_state": {"method": "r²SCAN+rVV10", "program": "our DFT code", "energy_above_hull_meV_per_atom": 7, "band_gap_eV": 0.37, "magnetic_order_without_4f_moments": "none"}, "notes_on_the_results": {"notes": ["The remaining notes are on the crystal's structure and ground state.", "A further run in VASP shows that spin–orbit coupling may open, close or invert a gap in the ground state."]}, "run_times": {"this_property": ["Our DFT code, HSE06 single point with band energies (8 atoms, 54 k-points, bands at 7 k-points): 2.9 min on 16 vCPUs (Intel Xeon)."]}}